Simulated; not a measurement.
{"material": "amorphous Ca₀.₇Si₀.₃O₁.₃ on Ga₂AsP", "family": "amorphous insulators on silicon, germanium and other cubic channels", "design": {"channel": "Ga2AsP", "host": "Ca", "guest": "Si", "share": 0.3, "nitrogen": 0}, "what": "one periodic stack of amorphous Ca₀.₇Si₀.₃O₁.₃ and Ga₂AsP(001), with two interfaces", "formula": "Ca42Ga48As20O90P20Si18", "method": "A stack is periodic, with two abrupt interfaces on Ga₂AsP(001), and has no native oxide, interlayer, hydrogen or fixed charge. Both of the channel's faces end in Ga. The insulator has just enough extra anions to take the electrons of the faces' cut bonds. The channel is an unstrained, ordered cell of eight atoms, and not a random alloy. The insulator was melted and quenched between the faces by the learned potential PET-MAD, with every mass set to 25 u, under restraints that keep the channel whole, its back bonds free of anions, the anions apart and the film unpolarised. Then r²SCAN relaxed it for up to about eight steps at one k-point, with the channel's inner planes held, and lined up the two sides by the potentials at their atoms. The insulator's edges are medians over 6 cells of the glass alone, which PET-MAD quenched and r²SCAN relaxed. They are from PBE0 with 1/ε∞ of exact exchange, in one snapshot of PET-MAD's zero-point and 300 K vibrations. The channel's edges are HSE06's at r²SCAN's lattice, with the valence edge raised as spin–orbit coupling raises r²SCAN's. The code is our DFT code, but for the channel's lattice and spin–orbit shift and the glass's ε∞, which are VASP's.", "check_against_measurements": {"summary": "This method failed its check, against internal photoemission from one group on 12 channels and photoemission from seven groups on silicon. Between channels, a change in the insulator's conduction edge over the channel's valence edge was 0.68 eV off (root mean square), where 0.5 was allowed and predicting no change gives 0.70. A change of insulator was 0.69 eV off for electrons, against 0.64, and 0.87 for holes, against 0.92. Without silica, both were about twice as far off as predicting no change. Against internal photoemission, the conduction edges of insulators other than silica lay 0.5 eV too low on silicon, on average, and 0.5 eV too high on germanium. Barriers for holes were 0.7 eV too high on average, and Al₂O₃'s and HfO₂'s on silicon 0.9 to 2.3 eV too high. Nine of the alloy channels weren't compared, SiGe among them. The channel's gap, which the barrier for electrons subtracts, is unchecked, as are the density, the permittivity and the bonds.", "properties": {}}, "caveats": ["The potential feels no long-range field, and it sets where the ions near the interface end up, and so the interface's dipole. Melting eight pairs again in r²SCAN moved their mean barriers by up to 0.7 eV, and the standard errors leave that out.", "A stack has a gap if r²SCAN gives it over 0.3 eV at its one k-point. The others are averaged in, and the mean is unsound if they are the majority.", "By our own rule, a cell is partly crystallised if its cations' strongest Bragg peak is over half a perfect crystal's. Glassy ones have 0.15 to 0.4 of it, and some lie between.", "The hybrid's gaps of these glasses can miss those of real films by about 2 eV either way. Silica's is 9.9 eV against a measured 8.9 (Afanas'ev and Stesmans, 2000)."], "this_stack": {"electron_barrier_ev": 1.686, "hole_barrier_ev": 2.837, "r2scan_gap_at_one_k_point_ev": 1.911}, "mean_of_all_stacks": {"electron_barrier_ev": 1.758, "hole_barrier_ev": 2.765, "percent_with_a_gap": 100.0}, "partly_crystallised": false, "strongest_bragg_peak_of_the_cations": 0.207, "mean_atom_of_the_channel_faces": {"bonds_to_insulator_anions": 2.0, "bonds_to_insulator_cations": 0.0, "bonds_along_the_face": 0.0, "share_with_under_four_bonds": 0.062}, "largest_force_left_ev_angstrom": 0.205, "quench_ps": 13.8, "structure_from_learned_potential": {"lattice_angstrom": [[11.115, 0.0, 0.0], [0.0, 11.115, 0.0], [0.0, 0.0, 34.965]], "sites_fractional": [["Ga", 0.9637, 0.9709, 0.401], ["Ga", 0.2678, 0.273, 0.3991], ["Ga", 0.0509, 0.5185, 0.4055], ["Ga", 0.2356, 0.7541, 0.3957], ["Ga", 0.5359, 0.989, 0.3965], ["Ga", 0.7113, 0.22, 0.3976], ["Ga", 0.4835, 0.4786, 0.3998], ["Ga", 0.7761, 0.7457, 0.3928], ["P", 0.1342, 0.3789, 0.3593], ["As", 0.3748, 0.111, 0.3621], ["P", 0.1128, 0.8777, 0.3585], ["As", 0.3798, 0.6301, 0.3599], ["P", 0.6218, 0.3741, 0.3598], ["As", 0.87, 0.1229, 0.3598], ["P", 0.641, 0.8658, 0.3545], ["As", 0.8963, 0.6075, 0.3591], ["Ga", 0.0056, 0.2514, 0.3199], ["Ga", 0.243, 0.0002, 0.3193], ["Ga", 0.0037, 0.7467, 0.3178], ["Ga", 0.25, 0.5047, 0.3184], ["Ga", 0.4988, 0.2441, 0.32], ["Ga", 0.7493, 0.0021, 0.3164], ["Ga", 0.5065, 0.7494, 0.3177], ["Ga", 0.7476, 0.4975, 0.3197], ["P", 0.125, 0.125, 0.2782], ["As", 0.375, 0.375, 0.2782], ["P", 0.125, 0.625, 0.2782], ["As", 0.375, 0.875, 0.2782], ["P", 0.625, 0.125, 0.2782], ["As", 0.875, 0.375, 0.2782], ["P", 0.625, 0.625, 0.2782], ["As", 0.875, 0.875, 0.2782], ["Ga", 0.0044, 0.0, 0.2384], ["Ga", 0.2456, 0.25, 0.2384], ["Ga", 0.0044, 0.5, 0.2384], ["Ga", 0.2456, 0.75, 0.2384], ["Ga", 0.5044, 0.0, 0.2384], ["Ga", 0.7456, 0.25, 0.2384], ["Ga", 0.5044, 0.5, 0.2384], ["Ga", 0.7456, 0.75, 0.2384], ["P", 0.125, 0.375, 0.1987], ["As", 0.375, 0.125, 0.1987], ["P", 0.125, 0.875, 0.1987], ["As", 0.375, 0.625, 0.1987], ["P", 0.625, 0.375, 0.1987], ["As", 0.875, 0.125, 0.1987], ["P", 0.625, 0.875, 0.1987], ["As", 0.875, 0.625, 0.1987], ["Ga", 0.0044, 0.25, 0.1589], ["Ga", 0.2456, 0.0, 0.1589], ["Ga", 0.0044, 0.75, 0.1589], ["Ga", 0.2456, 0.5, 0.1589], ["Ga", 0.5044, 0.25, 0.1589], ["Ga", 0.7456, 0.0, 0.1589], ["Ga", 0.5044, 0.75, 0.1589], ["Ga", 0.7456, 0.5, 0.1589], ["P", 0.125, 0.125, 0.1192], ["As", 0.375, 0.375, 0.1192], ["P", 0.125, 0.625, 0.1192], ["As", 0.375, 0.875, 0.1192], ["P", 0.625, 0.125, 0.1192], ["As", 0.875, 0.375, 0.1192], ["P", 0.625, 0.625, 0.1192], ["As", 0.875, 0.875, 0.1192], ["Ga", 0.0078, 0.9976, 0.0807], ["Ga", 0.252, 0.2499, 0.0779], ["Ga", 0.0008, 0.4992, 0.0773], ["Ga", 0.2513, 0.7422, 0.0807], ["Ga", 0.5004, 0.0034, 0.079], ["Ga", 0.7498, 0.253, 0.0789], ["Ga", 0.5022, 0.4991, 0.0778], ["Ga", 0.7412, 0.7552, 0.0791], ["P", 0.1279, 0.3689, 0.0367], ["As", 0.3851, 0.1338, 0.0352], ["P", 0.1387, 0.8759, 0.0443], ["As", 0.3589, 0.6135, 0.0369], ["P", 0.6354, 0.3842, 0.0393], ["As", 0.8874, 0.122, 0.0386], ["P", 0.6052, 0.8652, 0.0393], ["As", 0.8785, 0.6415, 0.038], ["Ga", 0.0493, 0.2142, 0.9969], ["Ga", 0.2702, 0.9779, 0.0025], ["Ga", 0.0259, 0.7619, 0.0022], ["Ga", 0.2025, 0.5208, 0.9935], ["Ga", 0.5396, 0.2489, 0.9964], ["Ga", 0.7122, 0.0207, 0.0153], ["Ga", 0.4619, 0.7361, 0.9907], ["Ga", 0.7258, 0.5445, 0.0009], ["O", 0.8616, 0.4319, 0.8097], ["O", 0.5131, 0.5473, 0.4487], ["O", 0.0539, 0.7051, 0.8279], ["O", 0.1741, 0.1998, 0.6988], ["O", 0.2322, 0.179, 0.8047], ["O", 0.7641, 0.8091, 0.813], ["O", 0.5358, 0.2468, 0.8599], ["O", 0.371, 0.8774, 0.9745], ["O", 0.4213, 0.8871, 0.8552], ["O", 0.2914, 0.51, 0.5365], ["Ca", 0.954, 0.7791, 0.7213], ["Ca", 0.0814, 0.0714, 0.8567], ["O", 0.4297, 0.196, 0.7416], ["Si", 0.0832, 0.8306, 0.8066], ["Si", 0.9688, 0.3328, 0.8072], ["Si", 0.317, 0.5656, 0.9168], ["O", 0.6434, 0.6649, 0.5041], ["O", 0.4754, 0.3587, 0.6267], ["Ca", 0.8436, 0.644, 0.6407], ["Ca", 0.5579, 0.7628, 0.5534], ["Ca", 0.3938, 0.2856, 0.9036], ["O", 0.2049, 0.2685, 0.8724], ["O", 0.2006, 0.4637, 0.676], ["O", 0.0114, 0.5686, 0.7126], ["O", 0.8162, 0.4383, 0.6471], ["O", 0.9839, 0.8611, 0.9606], ["O", 0.774, 0.0583, 0.8075], ["O", 0.0511, 0.5136, 0.5523], ["Ca", 0.049, 0.3482, 0.7141], ["O", 0.9025, 0.2332, 0.6817], ["O", 0.0379, 0.586, 0.6367], ["Ca", 0.9241, 0.5115, 0.5017], ["Ca", 0.7743, 0.1786, 0.5583], ["Si", 0.7928, 0.8794, 0.5539], ["Si", 0.744, 0.3128, 0.4826], ["Ca", 0.8203, 0.1964, 0.9441], ["O", 0.4094, 0.4897, 0.8903], ["O", 0.4994, 0.3291, 0.9544], ["Si", 0.2235, 0.3062, 0.8271], ["Si", 0.5496, 0.2267, 0.627], ["O", 0.2276, 0.6461, 0.8904], ["O", 0.4129, 0.0089, 0.4788], ["O", 0.8727, 0.8214, 0.5197], ["O", 0.8159, 0.3282, 0.8972], ["O", 0.7207, 0.6602, 0.4353], ["O", 0.3894, 0.3629, 0.4217], ["Ca", 0.309, 0.5992, 0.4744], ["Ca", 0.0466, 0.7048, 0.9122], ["O", 0.18, 0.2682, 0.6017], ["O", 0.1999, 0.9036, 0.8263], ["Ca", 0.3171, 0.5902, 0.6356], ["O", 0.4013, 0.661, 0.9409], ["O", 0.0211, 0.0282, 0.4458], ["Si", 0.567, 0.2513, 0.7407], ["Si", 0.1731, 0.5922, 0.547], ["Si", 0.5776, 0.7353, 0.6863], ["O", 0.7923, 0.2664, 0.4411], ["O", 0.6816, 0.2497, 0.648], ["O", 0.35, 0.1914, 0.5298], ["O", 0.485, 0.6484, 0.661], ["Ca", 0.0331, 0.8455, 0.4849], ["Ca", 0.6132, 0.4726, 0.6637], ["O", 0.7205, 0.4599, 0.4778], ["O", 0.1519, 0.9648, 0.5171], ["O", 0.5726, 0.3761, 0.7162], ["Ca", 0.0931, 0.8041, 0.6268], ["O", 0.293, 0.8482, 0.4374], ["O", 0.6557, 0.1308, 0.9814], ["Si", 0.8238, 0.2917, 0.6468], ["O", 0.7501, 0.7808, 0.5872], ["O", 0.1801, 0.9808, 0.6136], ["O", 0.2127, 0.6754, 0.5845], ["O", 0.9748, 0.9291, 0.8171], ["O", 0.6143, 0.2899, 0.784], ["Si", 0.8325, 0.9287, 0.7983], ["O", 0.993, 0.2879, 0.956], ["Ca", 0.3039, 0.7797, 0.7305], ["Ca", 0.3447, 0.2862, 0.6831], ["Ca", 0.2153, 0.0399, 0.4624], ["O", 0.5828, 0.1784, 0.585], ["O", 0.5219, 0.7673, 0.7285], ["Ca", 0.5154, 0.9908, 0.7162], ["O", 0.598, 0.1223, 0.42], ["O", 0.9603, 0.2737, 0.765], ["O", 0.2471, 0.4691, 0.9445], ["Ca", 0.3469, 0.3381, 0.5693], ["Si", 0.1066, 0.5792, 0.6781], ["O", 0.3269, 0.949, 0.7003], ["Ca", 0.8381, 0.1266, 0.7429], ["O", 0.1056, 0.6445, 0.9748], ["Ca", 0.2712, 0.8351, 0.5446], ["O", 0.8544, 0.9244, 0.7518], ["O", 0.3494, 0.7334, 0.7999], ["O", 0.1317, 0.0593, 0.9745], ["O", 0.1129, 0.8227, 0.7613], ["Si", 0.7996, 0.4698, 0.9081], ["O", 0.5956, 0.8672, 0.6658], ["O", 0.6332, 0.2404, 0.5008], ["O", 0.6053, 0.6461, 0.9828], ["O", 0.921, 0.8261, 0.6595], ["Si", 0.644, 0.5832, 0.4665], ["Ca", 0.033, 0.3509, 0.8984], ["Ca", 0.7181, 0.4596, 0.7605], ["O", 0.8638, 0.3053, 0.5101], ["O", 0.1519, 0.6842, 0.5108], ["Ca", 0.5302, 0.4438, 0.8375], ["Ca", 0.5001, 0.0543, 0.5403], ["Ca", 0.8158, 0.6176, 0.8361], ["O", 0.3338, 0.3971, 0.8195], ["O", 0.5346, 0.8672, 0.4356], ["Ca", 0.3335, 0.8396, 0.9103], ["O", 0.1601, 0.6338, 0.4234], ["O", 0.1053, 0.3955, 0.8145], ["Ca", 0.1888, 0.104, 0.5608], ["Ca", 0.3758, 0.9598, 0.6367], ["O", 0.8909, 0.2496, 0.6075], ["O", 0.6392, 0.576, 0.8013], ["O", 0.8454, 0.9946, 0.5773], ["O", 0.6894, 0.5261, 0.8832], ["O", 0.9615, 0.0644, 0.9179], ["Ca", 0.0876, 0.1364, 0.6451], ["Ca", 0.7664, 0.9275, 0.6356], ["Si", 0.3449, 0.8721, 0.8168], ["O", 0.003, 0.4476, 0.4491], ["O", 0.1459, 0.9191, 0.9103], ["O", 0.3965, 0.9607, 0.7831], ["O", 0.9609, 0.234, 0.8412], ["Ca", 0.7373, 0.2303, 0.841], ["O", 0.4302, 0.9016, 0.5762], ["O", 0.7624, 0.4737, 0.9536], ["O", 0.6683, 0.926, 0.5316], ["Ca", 0.9992, 0.2438, 0.4527], ["O", 0.1928, 0.7004, 0.6781], ["Ca", 0.573, 0.7559, 0.7919], ["Ca", 0.2276, 0.5856, 0.8267], ["Ca", 0.2463, 0.0763, 0.7446], ["Si", 0.4167, 0.8713, 0.4634], ["Si", 0.0527, 0.9785, 0.9409], ["Ca", 0.4466, 0.2194, 0.4697], ["Ca", 0.7166, 0.8425, 0.4729], ["Ca", 0.033, 0.4039, 0.6042], ["O", 0.4122, 0.7734, 0.4977], ["O", 0.6511, 0.1427, 0.7253], ["O", 0.8607, 0.8561, 0.4226], ["O", 0.9237, 0.5428, 0.8972], ["O", 0.4673, 0.1381, 0.6527], ["O", 0.2023, 0.2247, 0.4439], ["Ca", 0.4496, 0.1546, 0.8103], ["O", 0.7004, 0.6521, 0.6881], ["Ca", 0.5606, 0.5153, 0.9354]]}, "structure_after_r2scan": {"lattice_angstrom": [[11.115, 0.0, 0.0], [0.0, 11.115, 0.0], [0.0, 0.0, 34.965]], "sites_fractional": [["Ga", 0.9656, 0.976, 0.403], ["Ga", 0.263, 0.2757, 0.3962], ["Ga", 0.0452, 0.5201, 0.4028], ["Ga", 0.2296, 0.7566, 0.3945], ["Ga", 0.5302, 0.99, 0.3949], ["Ga", 0.7096, 0.2245, 0.3951], ["Ga", 0.4785, 0.4842, 0.3986], ["Ga", 0.7746, 0.7548, 0.3949], ["P", 0.1316, 0.3824, 0.3568], ["As", 0.3725, 0.1121, 0.3612], ["P", 0.1082, 0.8809, 0.3582], ["As", 0.3768, 0.6347, 0.359], ["P", 0.6187, 0.378, 0.3586], ["As", 0.8716, 0.1256, 0.36], ["P", 0.6408, 0.8675, 0.3546], ["As", 0.8898, 0.6134, 0.3596], ["Ga", 0.006, 0.2518, 0.3192], ["Ga", 0.2412, 0.9993, 0.319], ["Ga", 0.002, 0.7468, 0.3179], ["Ga", 0.2504, 0.5069, 0.3176], ["Ga", 0.4987, 0.2446, 0.3195], ["Ga", 0.7501, 0.0027, 0.3167], ["Ga", 0.5076, 0.75, 0.3175], ["Ga", 0.7471, 0.4992, 0.3193], ["P", 0.125, 0.125, 0.2782], ["As", 0.375, 0.375, 0.2782], ["P", 0.125, 0.625, 0.2782], ["As", 0.375, 0.875, 0.2782], ["P", 0.625, 0.125, 0.2782], ["As", 0.875, 0.375, 0.2782], ["P", 0.625, 0.625, 0.2782], ["As", 0.875, 0.875, 0.2782], ["Ga", 0.0044, 0.0, 0.2384], ["Ga", 0.2456, 0.25, 0.2384], ["Ga", 0.0044, 0.5, 0.2384], ["Ga", 0.2456, 0.75, 0.2384], ["Ga", 0.5044, 0.0, 0.2384], ["Ga", 0.7456, 0.25, 0.2384], ["Ga", 0.5044, 0.5, 0.2384], ["Ga", 0.7456, 0.75, 0.2384], ["P", 0.125, 0.375, 0.1987], ["As", 0.375, 0.125, 0.1987], ["P", 0.125, 0.875, 0.1987], ["As", 0.375, 0.625, 0.1987], ["P", 0.625, 0.375, 0.1987], ["As", 0.875, 0.125, 0.1987], ["P", 0.625, 0.875, 0.1987], ["As", 0.875, 0.625, 0.1987], ["Ga", 0.0044, 0.25, 0.1589], ["Ga", 0.2456, 0.0, 0.1589], ["Ga", 0.0044, 0.75, 0.1589], ["Ga", 0.2456, 0.5, 0.1589], ["Ga", 0.5044, 0.25, 0.1589], ["Ga", 0.7456, 0.0, 0.1589], ["Ga", 0.5044, 0.75, 0.1589], ["Ga", 0.7456, 0.5, 0.1589], ["P", 0.125, 0.125, 0.1192], ["As", 0.375, 0.375, 0.1192], ["P", 0.125, 0.625, 0.1192], ["As", 0.375, 0.875, 0.1192], ["P", 0.625, 0.125, 0.1192], ["As", 0.875, 0.375, 0.1192], ["P", 0.625, 0.625, 0.1192], ["As", 0.875, 0.875, 0.1192], ["Ga", 0.0052, 0.0002, 0.0808], ["Ga", 0.2487, 0.2515, 0.0783], ["Ga", 0.9992, 0.5001, 0.0774], ["Ga", 0.249, 0.7438, 0.0806], ["Ga", 0.4992, 0.0039, 0.079], ["Ga", 0.7473, 0.2543, 0.0787], ["Ga", 0.4992, 0.5015, 0.078], ["Ga", 0.7396, 0.755, 0.0791], ["P", 0.1237, 0.3693, 0.0369], ["As", 0.3787, 0.1326, 0.0358], ["P", 0.133, 0.876, 0.0445], ["As", 0.3542, 0.6141, 0.0365], ["P", 0.6286, 0.3838, 0.0394], ["As", 0.8824, 0.1222, 0.0382], ["P", 0.6008, 0.8631, 0.0391], ["As", 0.8729, 0.6387, 0.0375], ["Ga", 0.0419, 0.2173, 0.9965], ["Ga", 0.2614, 0.9792, 0.0027], ["Ga", 0.0185, 0.762, 0.0028], ["Ga", 0.1946, 0.522, 0.994], ["Ga", 0.5289, 0.2474, 0.997], ["Ga", 0.7066, 0.019, 0.0153], ["Ga", 0.454, 0.7396, 0.9899], ["Ga", 0.7154, 0.5443, 0.001], ["O", 0.8374, 0.4294, 0.8155], ["O", 0.502, 0.5578, 0.4472], ["O", 0.0184, 0.7008, 0.8319], ["O", 0.1211, 0.2041, 0.6949], ["O", 0.2107, 0.1808, 0.8047], ["O", 0.7248, 0.798, 0.8122], ["O", 0.507, 0.2472, 0.8583], ["O", 0.3617, 0.8809, 0.9739], ["O", 0.3758, 0.9258, 0.8532], ["O", 0.2741, 0.5303, 0.533], ["Ca", 0.9042, 0.7882, 0.7191], ["Ca", 0.057, 0.0649, 0.8569], ["O", 0.418, 0.1874, 0.7492], ["Si", 0.0408, 0.8222, 0.8073], ["Si", 0.9413, 0.3308, 0.8078], ["Si", 0.3038, 0.5699, 0.9171], ["O", 0.6241, 0.6743, 0.5046], ["O", 0.4402, 0.3883, 0.6276], ["Ca", 0.7859, 0.6612, 0.6335], ["Ca", 0.5273, 0.7736, 0.5523], ["Ca", 0.3686, 0.2883, 0.9048], ["O", 0.1841, 0.269, 0.8723], ["O", 0.1325, 0.4684, 0.6639], ["O", 0.9688, 0.5783, 0.709], ["O", 0.7591, 0.4542, 0.6476], ["O", 0.9742, 0.8623, 0.9617], ["O", 0.7293, 0.0456, 0.8123], ["O", 0.0332, 0.5216, 0.5497], ["Ca", 0.0019, 0.3579, 0.71], ["O", 0.8521, 0.2453, 0.68], ["O", 0.9789, 0.6197, 0.6333], ["Ca", 0.9147, 0.5158, 0.498], ["Ca", 0.7331, 0.2156, 0.559], ["Si", 0.7507, 0.9092, 0.5565], ["Si", 0.7319, 0.3257, 0.4807], ["Ca", 0.8089, 0.2037, 0.9478], ["O", 0.394, 0.4912, 0.8907], ["O", 0.4826, 0.3219, 0.9546], ["Si", 0.2007, 0.3074, 0.827], ["Si", 0.5061, 0.2553, 0.6205], ["O", 0.2116, 0.6493, 0.8912], ["O", 0.3962, 0.0206, 0.4763], ["O", 0.8437, 0.8609, 0.5243], ["O", 0.7983, 0.3242, 0.8978], ["O", 0.7122, 0.6748, 0.4371], ["O", 0.3914, 0.3596, 0.418], ["Ca", 0.2932, 0.6209, 0.4721], ["Ca", 0.0275, 0.7034, 0.9129], ["O", 0.1785, 0.3063, 0.5973], ["O", 0.159, 0.8987, 0.8241], ["Ca", 0.2863, 0.5898, 0.6327], ["O", 0.3902, 0.6659, 0.9401], ["O", 0.0188, 0.0385, 0.4477], ["Si", 0.5514, 0.2402, 0.7398], ["Si", 0.1514, 0.6044, 0.5444], ["Si", 0.5345, 0.7516, 0.6841], ["O", 0.7805, 0.2782, 0.4395], ["O", 0.6458, 0.2495, 0.6376], ["O", 0.2969, 0.1844, 0.5271], ["O", 0.4473, 0.66, 0.6595], ["Ca", 0.0048, 0.8694, 0.4877], ["Ca", 0.5685, 0.4871, 0.6698], ["O", 0.7097, 0.4729, 0.4765], ["O", 0.1185, 0.9778, 0.5247], ["O", 0.5618, 0.3712, 0.7194], ["Ca", 0.057, 0.8189, 0.624], ["O", 0.2802, 0.8445, 0.4373], ["O", 0.6463, 0.1312, 0.9829], ["Si", 0.7822, 0.3098, 0.6442], ["O", 0.7132, 0.8064, 0.5894], ["O", 0.1389, 0.0015, 0.6191], ["O", 0.1847, 0.6844, 0.5834], ["O", 0.9339, 0.9208, 0.8187], ["O", 0.6302, 0.2618, 0.7801], ["Si", 0.7921, 0.9209, 0.8001], ["O", 0.9852, 0.2944, 0.9563], ["Ca", 0.2559, 0.7931, 0.7297], ["Ca", 0.2567, 0.2842, 0.6548], ["Ca", 0.2031, 0.0803, 0.4771], ["O", 0.5239, 0.2343, 0.575], ["O", 0.4791, 0.771, 0.7273], ["Ca", 0.475, 0.9868, 0.7221], ["O", 0.5997, 0.122, 0.4177], ["O", 0.9211, 0.2891, 0.7636], ["O", 0.2406, 0.4709, 0.9453], ["Ca", 0.3343, 0.3481, 0.5576], ["Si", 0.0557, 0.5939, 0.6725], ["O", 0.2868, 0.9626, 0.7005], ["Ca", 0.7878, 0.1319, 0.7507], ["O", 0.0992, 0.6461, 0.9751], ["Ca", 0.246, 0.8449, 0.5439], ["O", 0.8126, 0.9274, 0.7538], ["O", 0.3237, 0.7339, 0.8051], ["O", 0.1221, 0.0612, 0.9746], ["O", 0.063, 0.8042, 0.762], ["Si", 0.7803, 0.4656, 0.9092], ["O", 0.5414, 0.8864, 0.6653], ["O", 0.6165, 0.2568, 0.4976], ["O", 0.5971, 0.6471, 0.9822], ["O", 0.8974, 0.888, 0.6607], ["Si", 0.6307, 0.5952, 0.4664], ["Ca", 0.0105, 0.3475, 0.8969], ["Ca", 0.7116, 0.4411, 0.7625], ["O", 0.8463, 0.3166, 0.5098], ["O", 0.1271, 0.6988, 0.509], ["Ca", 0.5018, 0.4413, 0.8376], ["Ca", 0.4589, 0.0658, 0.541], ["Ca", 0.7874, 0.6144, 0.8377], ["O", 0.3037, 0.4066, 0.8196], ["O", 0.5205, 0.8753, 0.4355], ["Ca", 0.3151, 0.8444, 0.9101], ["O", 0.157, 0.6309, 0.4202], ["O", 0.0776, 0.3914, 0.8153], ["Ca", 0.1441, 0.124, 0.5677], ["Ca", 0.3425, 0.9689, 0.6377], ["O", 0.8638, 0.2823, 0.6062], ["O", 0.6153, 0.5616, 0.7997], ["O", 0.7834, 0.0296, 0.581], ["O", 0.6688, 0.5226, 0.8852], ["O", 0.9455, 0.0676, 0.9201], ["Ca", 0.0027, 0.09, 0.6579], ["Ca", 0.7151, 0.9605, 0.6402], ["Si", 0.3059, 0.8764, 0.8161], ["O", 0.9929, 0.4517, 0.446], ["O", 0.1293, 0.9239, 0.9098], ["O", 0.3505, 0.9538, 0.7792], ["O", 0.935, 0.2215, 0.8383], ["Ca", 0.711, 0.2226, 0.8439], ["O", 0.3982, 0.9114, 0.5774], ["O", 0.7445, 0.4627, 0.9549], ["O", 0.6281, 0.9391, 0.5312], ["Ca", 0.9877, 0.2502, 0.4463], ["O", 0.1556, 0.7031, 0.6747], ["Ca", 0.5398, 0.7356, 0.7886], ["Ca", 0.1955, 0.5863, 0.828], ["Ca", 0.2263, 0.1087, 0.7419], ["Si", 0.3999, 0.8814, 0.4622], ["Si", 0.0394, 0.9811, 0.9419], ["Ca", 0.4594, 0.2141, 0.4589], ["Ca", 0.6973, 0.8552, 0.4743], ["Ca", 0.0164, 0.4224, 0.6038], ["O", 0.3952, 0.7905, 0.4987], ["O", 0.6197, 0.1298, 0.7177], ["O", 0.8583, 0.8648, 0.4251], ["O", 0.9037, 0.5402, 0.8992], ["O", 0.4181, 0.1579, 0.6401], ["O", 0.1885, 0.2353, 0.4396], ["Ca", 0.4238, 0.127, 0.8147], ["O", 0.6657, 0.6841, 0.6845], ["Ca", 0.5423, 0.5099, 0.9374]]}, "definitions": "The barrier for holes is the channel's valence edge less the insulator's, and that for electrons is the insulator's conduction edge less the channel's. By our own rule, the glass's valence edge passes over one filled level for every 20 anions, which in oxides usually puts it 0.2 to 0.7 eV under the highest, and with nitrogen can put it further. Its conduction edge passes over up to as many empty levels that are spread over fewer than ten atoms.", "run_times": ["r²SCAN and HSE06 on the channel's crystal in our DFT code (8 atoms): 49 s on 16 vCPUs (AMD EPYC).", "melt, quench and vibrations of the glass with PET-MAD, 6 runs (115 atoms): 1,193 to 2,113 s each on 4 vCPUs (Intel Xeon).", "r²SCAN relaxation of the glass in our DFT code, 6 runs (115 atoms): 186 to 749 s each on 16 vCPUs (AMD EPYC).", "levels of the glass in our DFT code, once with HSE06 and twice with dielectric-dependent PBE0, 6 runs (115 atoms): 310 to 515 s each on 16 vCPUs (AMD EPYC).", "melt and quench of the insulator on the channel with PET-MAD, 10 runs (238 atoms): 510 to 1,295 s each on 16 vCPUs (AMD EPYC, Intel Xeon).", "r²SCAN relaxation of the stack in our DFT code, 10 runs (238 atoms): 265 to 829 s each on 16 vCPUs (AMD EPYC, Intel Xeon)."]}